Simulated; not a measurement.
{"formula": "La2ZnSnO6", "space_group": "R-3", "property": "electric field gradients and quadrupole couplings", "method": {"name": "r²SCAN", "program": "dft", "known_error": "In our tests on 74 crystals, 83 quadrupole couplings of various elements lay typically 10% from the measured ones, and within 25% four times in five, though small ones can be far off."}, "notes": ["The gradients are for atoms at rest. Vzz is the tensor's principal value of largest size. A coupling is the size of eQVzz/h, for the isotope's tabulated quadrupole moment Q (Stone, IAEA, INDC(NDS)-0833, 2021).", "Spin–orbit coupling is left out, which can move the gradients at and beside Sn. In our tests it moved some heavy elements' by next to nothing, and Bi's in Bi₂Se₃ by over half.", "The remaining notes are on the crystal's structure and ground state.", "The gap in r²SCAN is typically 20 to 30% too narrow, by our tests."], "values": {"sites": {"La": {"Vzz_1e21_V_per_m2": 15.6, "asymmetry": 0.0, "Vzz_axis": "along c", "isotope": "139La", "quadrupole_coupling_size_MHz": 77.5, "highest_NQR_line_MHz": 16.6}, "Zn": {"Vzz_1e21_V_per_m2": 1.38, "asymmetry": 0.0, "isotope": "67Zn", "quadrupole_coupling_size_MHz": 4.07, "highest_NQR_line_MHz": 1.22}, "Sn": {"Vzz_1e21_V_per_m2": 2.04, "asymmetry": 0.0}, "O": {"Vzz_1e21_V_per_m2": 5.21, "asymmetry": 0.34, "isotope": "17O", "quadrupole_coupling_size_MHz": 3.22, "highest_NQR_line_MHz": 0.946}}}, "structure": {"cell": {"a": 5.743, "c": 13.698}, "sites": [["La", "6c", 0, 0, 0.2499], ["Zn", "3a", 0, 0, 0], ["Sn", "3b", 0, 0, 0.5], ["O", "18f", 0.0057, 0.4165, 0.2503]], "relaxed_in": "r²SCAN", "starting_structure": "a calculated one from the Alexandria database"}, "ground_state": {"method": "r²SCAN", "program": "dft", "energy_above_hull_meV_per_atom": 38, "magnetic_order": "none"}, "run_times": {"this_property": ["r²SCAN single point with electric field gradients (10 atoms, 7×7×7 k-mesh): 13 s on 4 vCPUs (AMD EPYC)."]}}